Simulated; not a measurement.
{"material": "amorphous SiO₂/largely crystalline HfO₂ with an oxide layer of 50% Hg and 50% Mo", "family": "dipole layers between amorphous silica and largely crystalline hafnia", "design": {"dopant": "Mo", "codopant": "Hg", "share": 50}, "added_cations_1e14_per_cm2": {"Hg": 3.63, "Mo": 3.63}, "method": "Learned potentials made this structure. NEP89 quenched the two films, and PET-MAD relaxed them, and then, with every mass set to 25 u, melted the middle of the stack at 5000 K, held it at 3200 K for 4.5 ps, cooled it to 1400 K in 9 ps and then to 100 K, and relaxed it. r²SCAN at 500 eV (PAW, Γ point, dipole correction) then relaxed it for up to 12 steps, towards 0.12 eV/Å. Atoms tagged 0 stayed where the potentials put them, and those tagged 2 moved as one body. The undoped stacks' and crystalline oxides' values were calculated beforehand in the DFT code, with the same PAW files. A threshold shift is the vacuum step of a blank, which is the same stack with a layer of HfO₂, less this stack's.", "check_against_measurements": "This method missed its check: for six elements, differences between mean shifts were 0.32 V off, where 0.25 was allowed and predicting no change gives 0.44. That supports a large change's direction, and not its size. The other quantities are unchecked. No measured shift was compared for Hg. No measured shift was compared for Mo.", "limits": "There is no silicon channel, gate metal or fixed charge, and the layer was put at the interface by hand. The potentials have no explicit long-range electrostatics. PET-MAD's energies favour large dipoles more than r²SCAN's do, so it probably exaggerates differences between layers. The slab's free faces can set its gap. The melt's height is fixed by an assumed volume for each oxide, which the added thickness mostly repeats.", "note": "This is one small glass. Its step scatters from glass to glass by 0.6 to 1.2 V, depending on the layer, so only the mean of many is a prediction. A state's shares are as the DFT code divides it among the atoms, and another division would give other shares.", "zero_of_the_shifts": "The blank only adds HfO₂ to HfO₂, which should shift nothing, yet its vacuum step lies 0.26 ± 0.05 V from that of the stack with no layer, for an unknown cause. So the zero of these shifts is unsure by about that much, and those from the blank were mostly more negative than the measured ones.", "threshold_shift_of_all_cells_V": {"mean": -0.669, "standard_error": 0.073, "cells": 98, "mean_from_the_stack_with_no_layer": -0.416}, "r2SCAN": {"vacuum_step_hafnia_less_silica_eV": -0.799, "slab_gap_eV": 2.362, "highest_filled_state_shares": {"O": 0.94, "Si": 0.0, "Hf": 0.05, "Hg": 0.01, "Mo": 0.0}, "lowest_empty_state_shares": {"O": 0.34, "Si": 0.01, "Hf": 0.02, "Hg": 0.55, "Mo": 0.07}, "threshold_shift_V": -0.794, "largest_force_left_eV_per_angstrom": 0.103, "dopants": {"Hg": {"effective_coordination_number": 2.41, "oxygen_bond_angstrom": 2.263, "share_of_its_oxygens_on_Si": 0.1, "share_of_its_oxygens_on_Hf": 0.6}, "Mo": {"effective_coordination_number": 3.64, "oxygen_bond_angstrom": 1.763, "share_of_its_oxygens_on_Si": 0.0, "share_of_its_oxygens_on_Hf": 0.4}}, "Si_O_Si_bridges": 48, "oxygens_on_one_Si": 0, "O_O_bonds": 1}, "structure_from_the_learned_potentials": {"cell_angstrom": [10.5, 10.5, 30.0], "elements": "O O O Si O O Si O O Si Si Si O O Si Si O Si O Si O Si Si Si O O Si O Si O O O Si Si O O Si O O Si O O Si O O O O O O O O O O Si O Si Si O O Si O O O O O O O O Si O O O O O O O Hf Hf Hf Hf Hf Hf O Hf O Hf O O O O Hf O Hf O O O Hf O O Hf O O O O O O Hf Hf O O O O Hf Hf O O O O O O O O O O Hf O O O O O Hf Hf Hf Hf O Hf O Hf O O O O O Hf O Hg O O Mo O O O Hg O Mo O Mo O O O O Mo O O O O Hg Hg", "tags": "100100001000001110111101111100100010100001000010111100110001100001110101211222212111111212221122221122111111212121212111212221212211222212121221111111111111111111111111", "positions_angstrom": [[1.136, 10.045, 12.778], [1.394, 6.51, 7.484], [8.62, 4.161, 5.227], [0.592, 6.361, 10.964], [8.257, 10.079, 8.766], [5.277, 7.773, 5.698], [3.845, 8.242, 6.266], [9.301, 0.424, 6.665], [4.986, 8.334, 10.239], [4.896, 7.31, 8.977], [1.675, 0.043, 8.852], [8.517, 4.153, 8.355], [9.757, 8.275, 7.398], [2.667, 0.768, 7.815], [8.407, 10.061, 10.358], [7.017, 2.309, 11.138], [5.653, 2.158, 12.029], [6.628, 7.547, 6.552], [4.407, 5.89, 9.645], [2.528, 10.464, 11.949], [4.031, 2.11, 9.955], [7.656, 7.921, 12.184], [4.367, 3.67, 6.269], [4.734, 8.202, 11.855], [9.943, 9.831, 10.866], [10.066, 5.234, 11.526], [8.474, 5.014, 11.281], [0.736, 7.635, 11.967], [2.022, 5.938, 6.102], [6.277, 7.185, 8.119], [7.644, 8.702, 10.769], [3.202, 4.806, 6.135], [3.911, 0.792, 6.805], [8.727, 9.536, 7.316], [6.517, 2.628, 9.608], [3.847, 7.892, 7.87], [10.43, 9.026, 12.201], [3.892, 2.138, 5.847], [4.679, 3.568, 7.859], [0.535, 7.675, 8.205], [0.061, 2.708, 6.396], [7.902, 3.548, 11.743], [7.195, 4.681, 5.897], [7.486, 8.92, 6.485], [1.434, 8.998, 8.448], [0.747, 5.16, 5.385], [9.008, 8.552, 12.939], [3.81, 9.864, 6.024], [0.029, 7.003, 9.587], [7.832, 0.907, 11.072], [8.738, 7.942, 16.49], [3.056, 1.492, 12.325], [7.202, 4.192, 7.435], [10.064, 4.243, 6.046], [7.739, 6.305, 11.947], [3.608, 5.565, 11.046], [5.148, 2.332, 8.787], [7.341, 6.294, 5.836], [0.371, 0.977, 8.651], [4.127, 2.475, 11.535], [2.2, 10.498, 10.373], [2.702, 7.331, 5.512], [9.688, 4.899, 7.498], [8.979, 2.593, 8.471], [5.714, 4.137, 5.419], [2.023, 5.668, 10.761], [3.872, 4.082, 11.666], [8.244, 4.992, 9.683], [9.943, 1.676, 7.52], [4.048, 6.738, 12.084], [5.21, 1.019, 7.801], [3.711, 9.395, 12.282], [9.944, 0.777, 24.773], [9.81, 0.216, 17.284], [8.221, 1.523, 19.039], [1.195, 3.17, 22.757], [2.948, 4.587, 23.239], [1.195, 1.925, 24.345], [8.201, 7.169, 24.348], [9.917, 5.558, 19.464], [6.447, 4.588, 23.238], [6.452, 0.337, 19.472], [3.099, 0.409, 17.269], [8.202, 8.149, 20.631], [1.097, 4.14, 19.082], [2.989, 0.381, 19.402], [8.206, 4.269, 19.211], [8.206, 8.419, 22.766], [6.76, 5.596, 17.209], [1.197, 5.698, 22.958], [9.948, 9.834, 23.251], [1.198, 8.419, 22.765], [1.187, 2.855, 20.672], [8.263, 6.765, 19.04], [9.951, 8.466, 24.728], [2.946, 8.468, 24.721], [8.196, 1.922, 24.343], [2.944, 3.22, 24.714], [9.916, 1.763, 20.907], [8.194, 2.896, 20.648], [9.945, 3.218, 24.719], [4.696, 0.449, 22.954], [9.945, 7.022, 20.928], [4.712, 9.642, 19.218], [6.443, 9.56, 21.131], [1.113, 6.714, 19.078], [4.711, 8.223, 20.63], [2.821, 5.496, 19.222], [4.698, 5.702, 22.95], [1.17, 1.444, 19.126], [6.444, 3.219, 24.709], [2.883, 4.316, 21.02], [2.944, 9.836, 23.247], [6.521, 5.541, 19.395], [2.951, 6.025, 24.767], [6.434, 4.31, 21.091], [8.198, 0.446, 22.959], [9.98, 4.295, 21.112], [6.47, 0.602, 17.258], [2.989, 1.798, 20.868], [2.946, 0.779, 24.77], [8.338, 5.782, 14.901], [1.194, 0.447, 22.96], [4.694, 3.175, 22.755], [6.446, 9.836, 23.247], [6.426, 1.802, 20.861], [6.448, 6.025, 24.766], [1.225, 9.419, 19.008], [8.202, 3.17, 22.757], [8.199, 5.698, 22.955], [9.907, 0.321, 19.428], [4.69, 3.003, 20.59], [4.695, 1.925, 24.339], [4.699, 7.172, 24.345], [9.947, 6.024, 24.771], [9.948, 4.585, 23.243], [5.053, 7.033, 18.891], [1.198, 7.17, 24.349], [10.036, 9.543, 21.054], [6.449, 8.467, 24.719], [2.881, 9.548, 21.064], [4.697, 8.424, 22.763], [6.444, 0.779, 24.767], [1.221, 8.096, 20.65], [9.914, 5.41, 17.266], [0.446, 3.218, 17.031], [8.19, 0.316, 15.027], [4.702, 1.621, 18.991], [8.463, 6.26, 16.524], [3.939, 6.796, 17.989], [1.608, 7.546, 15.44], [4.699, 4.447, 19.143], [1.341, 8.593, 17.141], [6.133, 8.232, 12.725], [8.298, 0.939, 16.587], [8.65, 2.63, 16.374], [4.665, 1.116, 16.615], [3.03, 7.006, 20.66], [3.721, 5.536, 14.59], [4.525, 2.801, 16.301], [4.722, 0.4, 15.085], [2.12, 5.792, 15.403], [0.972, 4.888, 14.54], [6.442, 7.032, 20.812], [2.314, 5.098, 17.023], [8.148, 9.557, 19.224], [5.228, 5.446, 15.926], [1.402, 1.66, 15.098]]}, "structure_after_r2SCAN": {"cell_angstrom": [10.5, 10.5, 30.0], "elements": "O O O Si O O Si O O Si Si Si O O Si Si O Si O Si O Si Si Si O O Si O Si O O O Si Si O O Si O O Si O O Si O O O O O O O O O O Si O Si Si O O Si O O O O O O O O Si O O O O O O O Hf Hf Hf Hf Hf Hf O Hf O Hf O O O O Hf O Hf O O O Hf O O Hf O O O O O O Hf Hf O O O O Hf Hf O O O O O O O O O O Hf O O O O O Hf Hf Hf Hf O Hf O Hf O O O O O Hf O Hg O O Mo O O O Hg O Mo O Mo O O O O Mo O O O O Hg Hg", "tags": "100100001000001110111101111100100010100001000010111100110001100001110101211222212111111212221122221122111111212121212111212221212211222212121221111111111111111111111111", "positions_angstrom": [[1.122, 10.06, 12.788], [1.394, 6.51, 7.484], [8.62, 4.161, 5.227], [0.601, 6.362, 10.954], [8.257, 10.079, 8.766], [5.277, 7.773, 5.698], [3.845, 8.242, 6.266], [9.301, 0.424, 6.665], [4.992, 8.326, 10.241], [4.896, 7.31, 8.977], [1.675, 0.043, 8.852], [8.517, 4.153, 8.355], [9.757, 8.275, 7.398], [2.667, 0.768, 7.815], [8.401, 10.063, 10.356], [7.02, 2.31, 11.134], [5.659, 2.154, 12.022], [6.628, 7.547, 6.552], [4.4, 5.892, 9.636], [2.551, 10.464, 11.938], [4.036, 2.087, 9.949], [7.645, 7.916, 12.181], [4.367, 3.67, 6.269], [4.736, 8.182, 11.854], [9.941, 9.837, 10.862], [10.06, 5.266, 11.539], [8.472, 5.014, 11.288], [0.783, 7.66, 11.925], [2.022, 5.938, 6.102], [6.277, 7.185, 8.119], [7.648, 8.703, 10.77], [3.202, 4.806, 6.135], [3.911, 0.792, 6.805], [8.727, 9.536, 7.316], [6.516, 2.631, 9.606], [3.847, 7.892, 7.87], [10.425, 9.004, 12.17], [3.892, 2.138, 5.847], [4.679, 3.568, 7.859], [0.535, 7.675, 8.205], [0.061, 2.708, 6.396], [7.913, 3.541, 11.728], [7.195, 4.681, 5.897], [7.486, 8.92, 6.485], [1.434, 8.998, 8.448], [0.747, 5.16, 5.385], [9.029, 8.511, 12.915], [3.81, 9.864, 6.024], [0.03, 6.997, 9.581], [7.833, 0.907, 11.068], [8.234, 7.099, 16.151], [3.073, 1.478, 12.312], [7.202, 4.192, 7.435], [10.064, 4.243, 6.046], [7.716, 6.304, 11.935], [3.615, 5.556, 11.04], [5.148, 2.332, 8.787], [7.341, 6.294, 5.836], [0.371, 0.977, 8.651], [4.135, 2.463, 11.525], [2.173, 10.494, 10.38], [2.702, 7.331, 5.512], [9.688, 4.899, 7.498], [8.979, 2.593, 8.471], [5.714, 4.137, 5.419], [2.026, 5.658, 10.768], [3.886, 4.067, 11.632], [8.258, 4.991, 9.686], [9.943, 1.676, 7.52], [4.075, 6.711, 12.088], [5.21, 1.019, 7.801], [3.682, 9.355, 12.246], [9.481, -0.007, 24.536], [9.317, -0.502, 17.049], [7.752, 0.768, 18.813], [0.732, 2.386, 22.52], [2.485, 3.804, 23.001], [0.732, 1.141, 24.107], [7.738, 6.386, 24.111], [9.451, 4.8, 19.212], [5.984, 3.805, 23.0], [5.987, -0.42, 19.237], [2.63, -0.253, 17.039], [7.739, 7.377, 20.393], [0.659, 3.362, 18.826], [2.524, -0.381, 19.16], [7.744, 3.51, 18.978], [7.743, 7.635, 22.528], [6.318, 4.787, 16.953], [0.734, 4.914, 22.72], [9.485, 9.05, 23.014], [0.736, 7.635, 22.527], [0.723, 2.085, 20.452], [7.798, 6.005, 18.811], [9.488, 7.682, 24.49], [2.483, 7.684, 24.484], [7.733, 1.139, 24.106], [2.482, 2.436, 24.476], [9.451, 0.989, 20.676], [7.731, 2.135, 20.414], [9.482, 2.435, 24.481], [4.233, -0.335, 22.717], [9.485, 6.25, 20.688], [4.249, 8.888, 18.975], [5.978, 8.788, 20.888], [0.662, 5.95, 18.853], [4.261, 7.46, 20.39], [2.376, 4.742, 18.982], [4.235, 4.918, 22.712], [0.704, 0.681, 18.904], [5.981, 2.435, 24.471], [2.412, 3.55, 20.778], [2.482, 9.052, 23.01], [6.066, 4.778, 19.156], [2.488, 5.241, 24.529], [5.978, 3.538, 20.849], [7.736, -0.338, 22.721], [9.535, 3.522, 20.859], [5.992, -0.027, 17.042], [2.526, 1.026, 20.633], [2.483, -0.005, 24.532], [7.984, 4.88, 14.632], [0.731, -0.337, 22.722], [4.231, 2.392, 22.517], [5.983, 9.053, 23.009], [5.959, 1.031, 20.632], [5.985, 5.242, 24.528], [0.73, 8.653, 18.758], [7.739, 2.386, 22.519], [7.736, 4.915, 22.717], [9.436, -0.447, 19.198], [4.226, 2.243, 20.362], [4.232, 1.141, 24.101], [4.236, 6.388, 24.107], [9.484, 5.24, 24.533], [9.485, 3.801, 23.005], [4.613, 6.286, 18.633], [0.735, 6.387, 24.112], [9.574, 8.768, 20.815], [5.986, 7.684, 24.481], [2.406, 8.778, 20.814], [4.234, 7.64, 22.525], [5.981, -0.005, 24.53], [0.759, 7.328, 20.415], [9.493, 4.685, 17.038], [0.307, 2.331, 16.906], [7.692, -0.152, 14.805], [4.234, 0.877, 18.765], [8.022, 5.408, 16.244], [3.5, 6.035, 17.74], [0.806, 6.743, 15.198], [4.243, 3.695, 18.92], [0.663, 7.782, 16.92], [6.13, 8.237, 12.72], [7.829, 0.349, 16.415], [8.229, 2.019, 16.296], [4.182, 0.513, 16.432], [2.586, 6.248, 20.403], [3.224, 5.17, 14.413], [3.994, 2.206, 16.175], [4.277, -0.129, 14.869], [1.586, 5.092, 15.182], [0.664, 4.024, 14.237], [5.979, 6.259, 20.584], [1.869, 4.398, 16.788], [7.68, 8.796, 18.989], [4.732, 4.889, 15.731], [0.725, 0.988, 14.73]]}, "run_times": ["melt and quench of 2 cells with the learned potential PET-MAD, 64 runs (168 atoms): 3,523 to 6,731 s each on 4 vCPUs (AMD EPYC, Intel Xeon).", "r²SCAN relaxation, 121 runs (168 atoms): 166 to 1,417 s each on 16 vCPUs (AMD EPYC, Intel Xeon).", "HSE06 single point, 3 runs (168 atoms): 482 to 1,076 s each on 16 vCPUs (AMD EPYC, Intel Xeon)."]}